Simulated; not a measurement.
{"formula": "PuPd2Au4", "space_group": "I4/mmm", "property": "Mössbauer parameters", "of": {"nucleus": "197Au"}, "method": {"name": "r²SCAN", "program": "dft", "known_error": "Those of linear gold(I) were 11 to 38% too small, and those of square-planar gold(III) up to 1.9 mm/s off, most of all where the measured one is near zero. These runs use the DFT code's usual PAW data, as the ground state did."}, "notes": ["The hyperfine field rests on the calculated magnetic order, leaves out its orbital and dipolar parts, which can be as large, and isn't given as a value. It has hardly been tested at this nucleus, and may be several times off.", "Spin–orbit coupling is left out, which can move the gradients at and beside Pu and Au. In our tests it moved some heavy elements' by next to nothing, and Bi's in Bi₂Se₃ by over half.", "The gradients are those of the magnetic state, whose order, uneven filling of the orbitals or slight distortion can give a site a gradient or an asymmetry that the structure's symmetry forbids.", "Where the asymmetry is near 1, the signs and Vzz's axis say little.", "The line was fitted to shifts from −1.47 to +2.45 mm/s, so one outside that range may be further off.", "The remaining notes are on the crystal's structure and ground state.", "A partly filled 5f shell has several states in r²SCAN, and a calculation can end in one that is up to 0.1 eV per atom above the lowest, with another gap and another ranking of the magnetic orders. In our tests, r²SCAN's volumes for metals with moments on plutonium ran from 6% too small to 10% too large.", "The ground state's moments on plutonium are the spins alone, without the orbital moments that spin–orbit coupling brings. The real moments on plutonium, and their order, may be quite different, and in many such metals they vanish.", "DFT can miss strong correlation in the 5f bands of plutonium, so the real states at the Fermi level may be quite different.", "r²SCAN can give a metal moments that are too large, or that the real one lacks, and can choose the wrong order."], "values": {"sites": {"Au": {"isomer_shift_mm_per_s": null, "quadrupole_splitting_mm_per_s": 2.49, "Vzz_1e21_V_per_m2": 21.0, "asymmetry": 0.86, "Vzz_axis": "at right angles to c (towards a neighbouring Pu)", "contact_hyperfine_field_T": null}}}, "structure": {"cell": {"a": 6.985, "c": 5.394}, "sites": [["Pu", "2a", 0, 0, 0], ["Pd", "4d", 0, 0.5, 0.25], ["Au", "8h", 0.3022, 0.3022, 0]], "relaxed_in": "r²SCAN", "starting_structure": "a calculated one from the Alexandria database"}, "ground_state": {"method": "r²SCAN", "program": "dft", "energy_above_hull_meV_per_atom": 0, "magnetic_order": "antiferromagnetic"}, "notes_on_the_results": {"notes": ["The parameters are for atoms at rest. Velocities are for the γ ray of 77.3 keV. The splitting has the sign of eQVzz, for the ground level's tabulated quadrupole moment Q of +547 mb (Stone, IAEA, INDC(NDS)-0833, 2021).", "At Au the isomer shift comes out as +2.85 mm/s.", "At Au the calculation gives a contact hyperfine field of size 3.1 T.", "By Löwdin's projections in the DFT code, Au's d orbitals hold 9.67 electrons, and dxy + dx²−y² − (dxz + dyz)/2 − dz² is +0.03, with z along the axis of Vzz. These counts move charge from anions to cations, so they compare only between sites with like neighbours, and to about 0.03 electron. A positive imbalance makes Vzz more positive, but uneven p orbitals, which aren't counted, often outweigh it.", "The isomer shift is against a source in Pt, from the density at the nucleus by a straight line that is fitted to the measured shifts of 12 sites. It misses those by nearly a fifth of their range, so the shift isn't given as a value."]}, "run_times": {"this_property": ["r²SCAN single point with electric field gradients (28 atoms, 192 k-points, spin-polarised): 8.7 min on 16 vCPUs (Intel Xeon).", "r²SCAN single point with electric field gradients on a coarser k-mesh as a check (28 atoms, 100 k-points, spin-polarised): 2.3 min on 16 vCPUs (Intel Xeon).", "r²SCAN single point (28 atoms, 192 k-points, spin-polarised): 1.9 min on 16 vCPUs (AMD EPYC).", "Together these used 3.4 vCPU-hours."]}}